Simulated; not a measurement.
{"formula": "ZnPaMo2O8", "space_group": "I-4", "property": "relaxed structure and formation energy", "method": {"name": "r²SCAN+U (U = 2.7 eV on Mo)", "program": "dft", "known_error": "On oxides and halides with a U in our tests, it missed measured formation enthalpies by 0.03 eV per atom and volumes by 1% on average."}, "notes": ["The values with spin–orbit coupling rest on a further run, with no atom moved and the spins started along c. All the others leave it out. With Pa to Cm we haven't tested the coupling's effect on the formation energy against measurement, and it can differ much between functionals and between programs.", "The hull is built from a list of measured and predicted phases of these elements, in the same method. Most of those were relaxed by a learned potential and then loosely by DFT, which in a few left the potential's cell as it was.", "The energies of the metals with a U, and of O₂, F₂ and Cl₂, each have a shift that is fitted to measured formation enthalpies.", "A label such as Mo1 counts that element's sites, in the structure's order.", "The formation energy is relative to hcp Zn, tetragonal Pa, Mo's fitted energy and O₂'s fitted energy.", "Our list of phases has no other structure of this formula, so none was compared.", "Few compounds of Pa have been made, so a missing competing phase is likelier than usual.", "Protactinium has no stable isotope, so this crystal is radioactive.", "The gap in r²SCAN+U may be too narrow, but a U on Mo or W can also open a gap in a crystal that is really a metal.", "r²SCAN+U can choose the wrong magnetic order, or give one to a crystal that really has none."], "caution": "Some of these results are doubtful; see the notes after them.", "values": {"formation_energy_eV_per_atom": -2.405, "energy_above_hull_meV_per_atom": 136, "band_gap_eV": 0.95, "gap_is_direct": false, "least_direct_gap_eV": 1.16, "density_g_per_cm3": 7.54, "volume_Å3_per_atom": 11.32, "magnetic_order": "ferromagnetic", "kind_of_order_is_decided_in_this_method": true, "net_moment_μB_per_formula_unit": 3.0, "formation_energy_with_spin_orbit_eV_per_atom": -2.414, "band_gap_with_spin_orbit_eV": 0.95, "dimensions_of_bonding": 3, "is_polar": false, "nearest_neighbours_Å": {"Mo–O": 1.89, "Pa–O": 2.18, "Zn–O": 2.21}, "neighbours": {"Zn": "8 O (4 at 2.21 and 4 at 2.28 Å)", "Pa": "8 O (4 at 2.18 and 4 at 2.39 Å)", "Mo1": "8 O (4 at 1.89 and 4 at 2.55 Å) [MoO₄ tetrahedron, angles 105 to 118°]", "Mo2": "8 O (4 at 1.97 and 4 at 2.51 Å) [distorted MoO₈ cube]", "O1": "2 Mo at 1.97 and 2.55 Å, 1 Pa at 2.18 Å and 1 Zn at 2.28 Å", "O2": "2 Mo at 1.89 and 2.51 Å, 1 Zn at 2.21 Å and 1 Pa at 2.39 Å"}, "shortest_distances_of_other_pairs_Å": {"Zn–Mo": 3.6, "Pa–Mo": 3.6, "Zn–Pa": 3.65, "Mo–Mo": 3.65}, "lowest_mixture_of_other_formulas": [{"formula": "PaMoO5", "space_group": "Pcca", "share_of_atoms": 0.583, "formation_energy_eV_per_atom": -2.989, "structure_is_by_analogy": true}, {"formula": "MoO2", "space_group": "P4_2/mnm", "share_of_atoms": 0.25, "formation_energy_eV_per_atom": -2.052, "structure_is_from": "the Materials Project"}, {"formula": "ZnO", "space_group": "P6_3mc", "share_of_atoms": 0.167, "formation_energy_eV_per_atom": -1.71, "structure_is_from": "the Materials Project"}], "energy_above_that_mixture_meV_per_atom": 136}, "structure": {"cell": {"a": 5.087, "c": 10.495}, "sites": [["Zn", "2a", 0, 0, 0], ["Pa", "2c", 0, 0.5, 0.25], ["Mo", "2b", 0, 0, 0.5], ["Mo", "2d", 0, 0.5, 0.75], ["O", "8g", 0.2082, 0.2427, 0.8474], ["O", "8g", 0.2128, 0.7641, 0.4072]], "relaxed_in": "r²SCAN+U (U = 2.7 eV on Mo)", "before_relaxation": {"source": "a calculated one from the Alexandria database", "space_group": "I-4", "cell": {"a": 5.147, "c": 10.504}, "sites": [["Zn", "2a", 0, 0, 0], ["Pa", "2c", 0, 0.5, 0.25], ["Mo", "2b", 0, 0, 0.5], ["Mo", "2d", 0, 0.5, 0.75], ["O", "8g", 0.2207, 0.2461, 0.8511], ["O", "8g", 0.2224, 0.7667, 0.403]]}}, "notes_on_the_results": {"notes": ["DFT reaches this structure both by itself and after a learned potential has taken the relaxation's first steps. No distortion of lower symmetry was looked for, except any that an order of spins or orbitals brings, so the crystal may be unstable against one.", "Through its 8 O, Zn shares edges with 4 Pa and 8 Mo. Through its 8 O, Pa shares edges with 4 Zn and 8 Mo. Through its 8 O, each Mo shares edges with 4 Zn, 4 Pa and 4 Mo.", "Occupations of the d shells' natural orbitals, out of 1 for each spin, with U = 2.7 eV on Mo: Mo1, majority 0.96, 0.39, 0.37, 0.36 × 2 and minority 0.36, 0.34 × 2, 0.28, 0.21; Mo2, majority 0.97 × 2, 0.33 × 3 and minority 0.29, 0.28 × 2, 0.16, 0.15.", "The electrons with a U may settle in several states, and this is the lowest that a search found in this cell.", "The band gap is indirect, from Γ to a point near k = (0.56, 0.39, 0). Both edges of the gap belong to the majority spin. The least direct gap within one spin lies at a point near k = (0.53, 0.31, 0). Here k is in the reciprocal axes of the conventional cell."]}, "run_times": {"relaxation_and_ground_state": ["The learned potential PET-MAD, first guess at the structure, which DFT may not use (12 atoms): 18 s on 4 vCPUs (AMD EPYC).", "r²SCAN+U single point, 12 runs (12 atoms): from 12 s (36 k-points, spin-polarised, light settings) to 91 s (288 k-points, spin-polarised) on 4 vCPUs (Intel Xeon), summing to 7.7 min.", "r²SCAN+U single point, 5 runs (24 atoms, spin-polarised): from 9 s (64 k-points, light settings) to 87 s (144 k-points) on 16 vCPUs, summing to 3.4 min.", "r²SCAN+U search for the lowest filling of the orbitals, 3 runs (12 atoms, 16 k-points, spin-polarised, light settings): 12 s to 2.3 min each on 4 vCPUs (Intel Xeon), summing to 3.2 min.", "r²SCAN+U relaxation, 2 runs (12 atoms, spin-polarised): 43 s (75 k-points, 8 steps) and 2.8 min (128 k-points, 11 steps) on 16 vCPUs (Intel Xeon).", "r²SCAN+U single point with band energies, 2 runs (12 atoms, 288 k-points, spin-polarised): 11 s (bands at 23 k-points) and 35 s (bands at 144 k-points) on 16 vCPUs.", "r²SCAN+U single point with band energies (12 atoms, 5×5×5 k-mesh, bands at 18 k-points, spin-polarised): 47 s on 4 vCPUs (Intel Xeon).", "r²SCAN+U+SOC single point with band energies (12 atoms, 5×5×5 k-mesh, bands at 18 k-points): 27 s on 16 vCPUs (AMD EPYC).", "Together these used 3.0 vCPU-hours."]}}